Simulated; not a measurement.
{"formula": "Sr2Zn2O2SeS", "space_group": "P3m1", "property": "Raman spectrum", "method": {"name": "harmonic modes at Γ, from force constants, Born charges and Raman tensors by perturbation theory in r²SCAN, with Placzek's formula for a powder's areas at 532 nm and 300 K, off resonance", "program": "The DFT code, with our own scripts for the modes, their symmetries and their areas", "known_error": "In our tests on 40 insulators, half of 110 measured Raman lines were met within 1.4%, and nine in ten within 7%; the line of largest area was the one that is measured strongest in 8 of 10 crystals (whose spectra we took from memory), and no efficiency was set against a measured one."}, "notes": ["Strongest means of largest area. Widths aren't calculated, and a narrow line may stand taller.", "Only a few kinds of bond are examined in naming a mode's motion, so it may also stretch others.", "Polar modes are given at their transverse frequencies, with only the Raman area that is scattered within about 15 cm⁻¹ of those. Their longitudinal and oblique waves scatter at other frequencies, and are left out of the lines, the total and the shares.", "Stability away from Γ wasn't calculated.", "The remaining notes are on the crystal's structure and ground state.", "The gap in r²SCAN is typically 20 to 30% too narrow, by our tests."], "caution": "Some of these results are doubtful; see the notes after them.", "values": {"lines_allowed_by_symmetry": 14, "strongest_line_cm-1": 77, "strongest_line_percent_of_area": 25, "strongest_line_efficiency_1e-9_per_cm_per_sr": 69, "total_efficiency_1e-9_per_cm_per_sr": 280, "lines": [{"frequency_cm-1": 59, "symmetry": "E", "area_percent_of_strongest": 19, "kinetic_energy_and_motion": "Zn 38%, Sr 34%, Se 15%"}, {"frequency_cm-1": 77, "symmetry": "E", "area_percent_of_strongest": 100, "kinetic_energy_and_motion": "Sr 58%, Zn 19%"}, {"frequency_cm-1": 96, "symmetry": "E", "area_percent_of_strongest": 62, "kinetic_energy_and_motion": "Sr 45%, Zn 40%"}, {"frequency_cm-1": 104, "symmetry": "A1", "area_percent_of_strongest": 3, "kinetic_energy_and_motion": "Zn 43%, Sr 31%"}, {"frequency_cm-1": 131, "symmetry": "A1", "area_percent_of_strongest": 34, "kinetic_energy_and_motion": "Sr 58%, Se 42%"}, {"frequency_cm-1": 153, "symmetry": "A1", "area_percent_of_strongest": 22, "kinetic_energy_and_motion": "Sr 51%, S 27%, Zn 19%"}, {"frequency_cm-1": 174, "symmetry": "E", "area_percent_of_strongest": 58, "kinetic_energy_and_motion": "Zn 51%, Se 48%; stretches Zn–Se"}, {"frequency_cm-1": 203, "symmetry": "E", "area_percent_of_strongest": 36, "kinetic_energy_and_motion": "S 76%, Zn 22%; stretches Zn–S"}, {"frequency_cm-1": 208, "symmetry": "A1", "area_percent_of_strongest": 7, "kinetic_energy_and_motion": "Zn 56%, Se 24%; shifts ZnO groups"}, {"frequency_cm-1": 249, "symmetry": "A1", "area_percent_of_strongest": 4, "kinetic_energy_and_motion": "S 61%, Zn 29%"}, {"frequency_cm-1": 338, "symmetry": "E", "area_percent_of_strongest": 24, "kinetic_energy_and_motion": "O 88%; turns ZnO groups"}, {"frequency_cm-1": 340, "symmetry": "E", "area_percent_of_strongest": 25, "kinetic_energy_and_motion": "O 88%; turns ZnO groups"}, {"frequency_cm-1": 543, "symmetry": "A1", "area_percent_of_strongest": 7, "kinetic_energy_and_motion": "O 87%; stretches Zn–O"}, {"frequency_cm-1": 610, "symmetry": "A1", "area_percent_of_strongest": 2, "kinetic_energy_and_motion": "O 87%; stretches Zn–O"}], "optical_modes_by_where_symmetry_allows_them": {"Raman and infrared": "7A1 + 7E"}, "mean_electronic_permittivity": 4.6}, "structure": {"cell": {"a": 3.968, "c": 11.684}, "sites": [["Sr", "1a", 0, 0, 0], ["Sr", "1b", "1/3", "2/3", 0.4887], ["Zn", "1c", "2/3", "1/3", 0.2643], ["Zn", "1c", "2/3", "1/3", 0.7754], ["O", "1c", "2/3", "1/3", 0.4257], ["O", "1c", "2/3", "1/3", 0.9369], ["Se", "1a", 0, 0, 0.6931], ["S", "1b", "1/3", "2/3", 0.1945]], "relaxed_in": "r²SCAN", "starting_structure": "a calculated one from the Open Quantum Materials Database"}, "ground_state": {"method": "r²SCAN", "program": "dft", "energy_above_hull_meV_per_atom": 3, "magnetic_order": "none"}, "notes_on_the_results": {"notes": ["For the three strongest lines, the sites with at least 15% of the kinetic energy are: Sr1 (42%) and Sr2 (16%) in the E line at 77 cm⁻¹; Zn1 (34%), Sr2 (29%) and Sr1 (16%) in the E line at 96 cm⁻¹; Zn2 (51%) and Se (48%) in the E line at 174 cm⁻¹. An element's sites are numbered in the structure's order.", "With a least direct gap of only 2.54 eV in r²SCAN, the Raman strengths are rough, and in our test a gap of 1.2 eV gave ZnO the wrong strongest line. They grow fast as a gap narrows, so any error in the gap shows in them, and a laser of 2.33 eV that is near the real gap, or above it, gives other strengths, by resonance."]}, "run_times": {"this_property": ["r²SCAN DFPT Γ-point phonons, permittivity and Born charges with their ground state (8 atoms, 144 k-points, further k-points of its own for the field's response): 40 s on 16 vCPUs (AMD EPYC).", "r²SCAN DFPT Raman tensors and χ⁽²⁾ with their ground state (8 atoms, 72 k-points, 400-point k-mesh for the density and further k-points of its own for the field's response): 2.4 min on 16 vCPUs (AMD EPYC).", "Together these used 49 vCPU-minutes."]}}